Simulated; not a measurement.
{"formula": "TiCu5In2", "space_group": "P4/mmm", "property": "electric field gradients and quadrupole couplings", "method": {"name": "r²SCAN", "program": "dft", "known_error": "In our tests on 74 crystals, none a known magnet or with a U, 83 quadrupole couplings lay typically 10% from the measured ones, but small ones can be far off, and in four salts with nearly degenerate d orbitals Fe's Mössbauer splittings were mostly 1.6 to 3 times too large."}, "notes": ["The gradients are for atoms at rest. Vzz is the tensor's principal value of largest size. A coupling is the size of eQVzz/h, for the isotope's tabulated quadrupole moment Q (Stone, IAEA, INDC(NDS)-0833, 2021). A site's number counts its element's sites in the structure's order.", "Spin–orbit coupling is left out, which can move the gradients at and beside In. In our tests it moved some heavy elements' by next to nothing, and Bi's in Bi₂Se₃ by over half.", "At Ti, In1 and In2, a coarser mesh of k-points may change the gradient by up to a quarter, or by 0.04 × 10²¹ V/m² where it is small."], "caution": "Some of these results are doubtful; see the notes after them.", "structure": {"cell": {"a": 4.339, "c": 6.161}, "sites": [["Ti", "1a", 0, 0, 0], ["Cu", "1d", 0.5, 0.5, 0.5], ["Cu", "4i", 0, 0.5, 0.2561], ["In", "1b", 0, 0, 0.5], ["In", "1c", 0.5, 0.5, 0]], "relaxed_in": "r²SCAN", "starting_structure": "a calculated one from the Open Quantum Materials Database"}, "values": {"sites": {"Ti": {"Vzz_1e21_V_per_m2": -1.47, "asymmetry": 0.48, "isotope": "49Ti", "quadrupole_coupling_size_MHz": 8.75, "highest_NQR_line_MHz": 1.83}, "Cu1": {"Vzz_1e21_V_per_m2": 0.74, "asymmetry": 0.01, "Vzz_axis": "along c", "isotope": "63Cu", "quadrupole_coupling_size_MHz": 3.94, "highest_NQR_line_MHz": 1.97}, "Cu2": {"Vzz_1e21_V_per_m2": 0.22, "asymmetry": 0.83, "isotope": "63Cu", "quadrupole_coupling_size_MHz": 1.19, "highest_NQR_line_MHz": 0.661}, "In1": {"Vzz_1e21_V_per_m2": -12.2, "asymmetry": 0.02, "isotope": "115In", "quadrupole_coupling_size_MHz": 227, "highest_NQR_line_MHz": 37.8}, "In2": {"Vzz_1e21_V_per_m2": 10.2, "asymmetry": 0.01, "isotope": "115In", "quadrupole_coupling_size_MHz": 191, "highest_NQR_line_MHz": 31.9}}}, "ground_state": {"method": "r²SCAN", "program": "dft", "energy_above_hull_meV_per_atom": 57, "magnetic_order": "antiferromagnetic"}, "notes_on_the_results": {"notes": ["At Cu1, a coarser mesh of k-points changes the gradient by 5%.", "At Cu2, a coarser mesh of k-points changes the gradient by 19%.", "By Löwdin's projections, Cu1's d orbitals hold 9.81 electrons, and dxy + dx²−y² − (dxz + dyz)/2 − dz² is 0.00, with z along the axis of Vzz; Cu2's d orbitals hold 9.75 electrons, and dxy + dx²−y² − (dxz + dyz)/2 − dz² is 0.00, with z along the axis of Vzz. These counts move charge from anions to cations, so they compare only between sites with like neighbours, and to about 0.03 electron. A positive imbalance makes Vzz more positive, but uneven p orbitals, which aren't counted, often outweigh it.", "The gradients are those of the magnetic state, whose order, uneven filling of the orbitals or slight distortion can give a site a gradient or an asymmetry that the structure's symmetry forbids. Where it makes a site's atoms differ, the largest is given. Vzz runs from −0.20 to +0.22 at Cu2. An NQR line leaves out the hyperfine field of that order, which would split it.", "Where the asymmetry is near 1, Vzz's sign and axis say little.", "The remaining notes are on the crystal's structure and ground state.", "DFT often gives a metal weak moments that the real one lacks, so this one's may not be real."]}, "run_times": {"this_property": ["r²SCAN single point with electric field gradients, 2 runs (16 atoms, spin-polarised): 1.8 min (384 k-points) and 3.9 min (864 k-points) on 16 vCPUs (Intel Xeon).", "r²SCAN single point (16 atoms, 384 k-points, spin-polarised): 2.2 min on 16 vCPUs (Intel Xeon).", "Together these used 2.1 vCPU-hours."]}}